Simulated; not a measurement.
{"formula": "LaTmO3", "space_group": "Pnma", "property": "point defect", "of": {"defect": "Zr on La's site"}, "method": {"name": "DD-RSH-CAM supercell at one k-point, with the atoms held where r²SCAN left them after a search in PBEsol, and corrected for its size", "program": "VASP 6.6.1, with our DFT code for the band gap and the permittivities, and pydefect 0.10.1 for the correction", "known_error": "Seventeen donors' levels were 0.19 eV from measured ones on average, but the six deeper than 0.1 eV were 0.4 off and the worst 1.7."}, "notes": ["Charges from +1 to −3 were calculated, in a supercell of 80 atoms whose images lie 11.7 Å apart. There, at one mean-value k-point, away from Γ, VASP relaxed 21 defect structures with PBEsol, and then, with r²SCAN, the best at each charge that the defect held. A relaxation stops, often at its first step in the second functional, once it is predicted to gain under 4 meV more in the first or 8 meV in the second, and that gain is counted. One that runs out of steps may have up to 50 meV left. The size correction (after Kumagai and Oba) uses a static permittivity of 27 to 38 by axis.", "Where Zr has a partly filled d or f shell, its levels are less sure, since its structures and spins come from semilocal functionals, and a hybrid too can misplace such a shell. Much of the conduction-band bottom lies on La, whose 4f levels r²SCAN misplaces, so the defect's levels are less sure than usual.", "Each charge's spin was chosen at a k-point that splits degenerate levels, and in PBEsol unless another came close there, so a higher one may be the true one. Only the nearest neighbours are listed, so longer bonds may be left out.", "In our tests on nine oxides of Zn, Cd or main-group metals, DD-RSH-CAM's gap was always wider than the measured one, by 0.7 eV on average. So this gap may be too wide, and levels may lie nearer one edge or both than is given.", "The remaining notes are on the crystal's structure and ground state.", "Tm is calculated as trivalent, with its 4f electrons held in the core, so their moment and levels are left out. Its PAW file is pslibrary's, regenerated with an added f projector that was set by agreement with VASP.", "Tm's empty 4f level may really lie below the conduction band, and narrow the gap.", "The gap in r²SCAN is usually too narrow, unless a real 4f level lies inside it."], "caution": "Some of these results are doubtful; see the notes after them.", "values": {"host_band_gap_eV": 7.75, "stable_charges": null, "transition_levels": [{"charges": "+1/0", "above_valence_band_eV": 5.8, "below_conduction_band_eV": 1.95}, {"charges": "0/-2", "above_valence_band_eV": null, "below_conduction_band_eV": null}, {"charges": "-2/-3", "above_valence_band_eV": 6.65, "below_conduction_band_eV": 1.09}]}, "structure": {"cell": {"a": 6.017, "b": 8.394, "c": 5.828}, "sites": [["La", "4c", 0.0487, 0.25, 0.4854], ["Tm", "4a", 0, 0, 0], ["O", "4c", 0.4485, 0.25, 0.6212], ["O", "8d", 0.196, 0.5645, 0.6944]], "relaxed_in": "r²SCAN", "starting_structure": "a calculated one from the Materials Project"}, "ground_state": {"method": "r²SCAN", "program": "our DFT code", "energy_above_hull_meV_per_atom": 0, "magnetic_order_without_4f_moments": "none"}, "notes_on_the_results": {"notes": ["VASP then ran DD-RSH-CAM on five of the defect's structures and on the perfect cell, with the atoms held. Those are the states that were stable in r²SCAN or might become so, with any other spin that lay lowest in PBEsol but that neither of the two could hold, and the hybrid hasn't tested any other charge. The valence-band top is the perfect cell's highest level, moved by r²SCAN's step from its k-point to the true top, and the gap of 7.7 eV is DD-RSH-CAM's by our DFT code. The 4f electrons of Tm are held in the core, so any band edge, level or trapping that they would bring is left out. DD-RSH-CAM's share of exact exchange falls from 100% at short range to 24% at long range, which is the inverse of the crystal's electronic permittivity, and is half way between at 0.3 Å.", "The study in r²SCAN has these doubts. The closed shell at a charge of −1 came out unstable beside a stable open one, from whose structure it wasn't started. So a lower form or spin of it may have been missed, and its energy and levels aren't settled. The hybrid ran only on its structures, so a level beside a charge of −1 isn't settled here either.", "As the Fermi level rises through the gap, the defect's charge seems to go from +1 to 0, then −2, then −3. (+1/0) lies 5.80 eV above the valence-band top and 1.95 eV below the conduction-band bottom. (0/−2) isn't settled, and came out 6.09 eV above the valence-band top and 1.66 eV below the conduction-band bottom. It takes more than one electron at once (negative U), and there the charge −1 lies 0.41 eV higher. (−2/−3) lies 6.65 eV above the valence-band top and 1.09 eV below the conduction-band bottom.", "Counting from the valence-band top, the study from r²SCAN's energies, in HSE06's gap of 6.4 eV, has (+1/0) at 4.94 eV; (0/−2) at 5.25 eV; (−2/−3) at 5.73 eV. That puts (+1/0) 1.51 eV, (0/−2) 1.20 eV and (−2/−3) 0.72 eV below HSE06's conduction-band bottom. Not all of that study's levels are settled.", "At a charge of +1, it has 6 O at 2.06 to 2.30 Å, where La had 6 O at 2.37 to 2.77 Å (of which 1 O is now 3.46 Å away), and lies 0.4 Å off the site. At a charge of 0, with one unpaired electron and 86% of the atoms' spin on one Zr, it has 6 O at 2.10 to 2.45 Å, where La had 6 O at 2.37 to 2.77 Å (of which 1 O is now 3.60 Å away), and lies 0.4 Å off the site. At a charge of −2, with one unpaired electron and 74% of the atoms' spin on one Zr, it has 3 O at 2.06 to 2.10 Å, where La had 6 O at 2.37 to 2.77 Å (of which 3 O are now 3.89 to 3.94 Å away), and lies 0.7 Å off the site, and 3 O atoms have moved 0.7 to 0.8 Å away from the defect's site. At a charge of −3, it has 3 O at 2.07 to 2.14 Å, where La had 6 O at 2.37 to 2.77 Å (of which 3 O are now 3.86 to 4.11 Å away), and lies 0.8 Å off the site, and 3 O atoms have moved 0.6 to 0.8 Å away from the defect's site.", "The remaining notes are on the crystal's structure and ground state.", "Learned potentials relaxed some other structures of this formula and put them higher, and DFT didn't calculate them, so one may still be lower."]}, "run_times": {"this_property": ["Our DFT code, r²SCAN DFPT permittivity and Born charges with their ground state (20 atoms, 36 k-points, 144-point k-mesh for the field's response in a reduced basis): 9.3 min on 4 vCPUs (Intel Xeon Platinum 8488C).", "Our DFT code, RPA@r²SCAN dielectric matrix at one q-point with its ground state (20 atoms, 2 k-points, 1,228 empty bands, 150 eV screening cutoff): 17 s on 16 vCPUs (AMD EPYC).", "Our DFT code, DD-RSH-CAM single point (20 atoms, 24 k-points): 72 s on 16 vCPUs (Intel Xeon Platinum 8488C).", "Our DFT code, DD-RSH-CAM's screened stand-in single point with band energies (20 atoms, 24 k-points, bands at 2 k-points): 1.8 min on 16 vCPUs (Intel Xeon).", "Our DFT code, r²SCAN single point (20 atoms, 36 k-points): 16 s on 4 vCPUs (Intel Xeon Platinum 8259CL).", "Our DFT code, HSE06 single point with band energies (20 atoms, 24 k-points, bands at 2 k-points): 2.2 min on 16 vCPUs (Intel Xeon).", "Our DFT code, r²SCAN single point with band energies (20 atoms, 64 k-points, bands at 4 k-points): 24 s on 4 vCPUs (Intel Xeon 6975P-C).", "Our DFT code, r²SCAN DFPT Γ-point phonons, permittivity and Born charges with their ground state (20 atoms, 36 k-points, 144-point k-mesh for the field's response in a reduced basis): 3.9 min on 16 vCPUs (AMD EPYC).", "pydefect, finite-size charge corrections, 25 runs: 2 to 3 s each on 4 vCPUs (AMD EPYC), summing to 59 s.", "Its runs, timed or not, include those on the perfect crystal, and the semilocal search for the defect's structures."]}}